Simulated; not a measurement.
{"property": "how strain changes a hop's barrier", "host": "crystalline InGaZnO4 with Ga and Zn ordered", "formula": "InGaZnO4", "defect": "an interstitial H", "symbol": "H_i", "method": "Plane-wave PAW DFT, in a supercell of 168 sites with one k-point away from Γ, Gaussian smearing of 0.01 eV and no symmetry, at 0 K and without vibrations, dispersion or spin–orbit coupling. The starts are the lowest form and the highest saddle of the lowest path for long-range travel that a search with elastic bands had found in r²SCAN, without strain and with an older build. r²SCAN relaxed the atoms to 0.005 eV/Å without strain, and to 0.01 at each strain of the series. The saddle, to twice those forces, came from a minimum-mode search that tested its curvature and order once but not its ends, and was mostly followed by relaxations across that mode and our own Newton steps along it. HSE06 and PBEsol each moved the atoms again, without strain. Each method has its own lattice and elastic constants, and its cutoff's middle is 570 eV in r²SCAN, 510 eV in HSE06 and 510 eV in PBEsol. Each relaxed cell was searched for lower electronic states. A strained one starts from the unstrained structure and magnetic order, so another form may come lower under strain. Dipoles come from the stress less the perfect supercell's, averaged over the defect's own symmetry. Charged formation energies have Kumagai and Oba's correction, with r²SCAN's static permittivity and its slope in the strain. Their dipoles take the band edge's own slope, in place of the program's estimated offset. A barrier is a plain difference of energies.", "known_error": "This kind missed its check against measurements. The main methods missed five measured migration volumes, all small, by 93% of their mean size on average. Only one was in a host with a gap, germanium, where r²SCAN has the right sign but over twice the size. No saddle's anisotropy was checked. A migration volume can depend on the supercell's size, mostly in oxides and Ge. In r²SCAN a larger supercell changed 13 of 77 migration volumes by over 10% and 0.5 Å³, with a median of 19% among those. Ten of them were among the 32 in oxides, and two among the five in Ge.", "definitions": "Strain and stress are positive in tension. The conventional cell's a lies along x and its b in the plane of x and y, and tensors are listed as xx, yy, zz, yz, xz and xy. The elastic dipole is minus the formation energy's slope in the strain, with the atoms' chemical potentials fixed. The relaxation volume is that energy's slope in the pressure, where 1 Å³ is 6.24 meV/GPa. It's the crystal's change of volume at a fixed number of sites. An atom's listed neighbours are only its nearest, and may leave out bonds that are over about a tenth longer. A charged defect's values depend on where its electrons go, and have the Fermi level tied to the valence band's top unless they name the conduction band. Where a strain splits either edge, dipoles and slopes take its mean. The barrier is the saddle's energy over the lowest form's, which needn't lie beside it, and leaves out the defect's formation. The migration dipole is the saddle's less the mean over the lowest form's orientations, and a positive migration volume means that pressure raises the barrier. Under biaxial strain the crystal is a film on the named plane with a free face, and under uniaxial stress a bar along the named direction with free sides, both by linear elasticity.", "notes": ["Another saddle on the path lay within 0.15 eV of this one, and could become the highest under strain.", "Another form lay within 0.15 eV of the lowest, and could fall below it under strain.", "This charge needn't be the stable one at a given Fermi level.", "Without strain, one such path runs only along one line, or any equivalent one, and the search found none as low that spreads further."], "host_crystal": {"space_group": "P2/m", "a_b_c_Å": {"r²SCAN": [5.758, 3.296, 8.828], "HSE06": [5.751, 3.292, 8.862], "PBEsol": [5.761, 3.3, 8.824]}, "β_in_r²SCAN_degrees": 103.1, "volume_per_atom_Å3": {"r²SCAN": 11.65, "HSE06": 11.67, "PBEsol": 11.67}, "bulk_modulus_GPa": {"r²SCAN": 176, "HSE06": 171, "PBEsol": 168}, "elastic_constants_in_r²SCAN_GPa": {"C11": 273, "C12": 148, "C13": 137, "C15": 7, "C22": 276, "C23": 134, "C25": -10, "C33": 220, "C35": 2, "C44": 71, "C46": -10, "C55": 70, "C66": 61}, "band_gap_eV": {"r²SCAN": 1.79, "HSE06": 3.03, "PBEsol": 1.14}, "gap_under_pressure_meV_per_GPa": {"r²SCAN": 19.7, "HSE06": 23.1, "PBEsol": 20.7}}, "lowest_form": {"charge": 1, "net_spin_μB": 0, "structure_in_r²SCAN": {"point_group_within_0.1_Å": "m", "in_words": "One H lies between the sites, with 1 O at 0.97 Å. The host's other largest moves are O by 0.34 Å.", "nearest_atoms_Å": ["H 0.00 0.00 0.00", "O 0.14 -0.01 -0.96"]}, "Bader_charges_and_volumes_in_r²SCAN": "H +0.58 e and 1.5 Å³; the perfect host's Ga +1.97 e and 8.1 Å³; the perfect host's In +1.96 e and 11.7 Å³; the perfect host's O -1.32 e and 13.0 Å³; the perfect host's Zn +1.34 e and 9.9 Å³", "elastic_dipole_eV": {"r²SCAN": [5.0, 1.9, 10.4, 0.0, 0.9, 0.0], "HSE06": [4.7, 1.3, 9.6, 0.0, 1.2, 0.0], "PBEsol": [4.6, 1.6, 10.1, 0.0, 0.9, 0.0]}, "relaxation_volume_Å3": {"r²SCAN": 6.1, "HSE06": 6.1, "PBEsol": 5.9}, "relaxation_volume_with_the_Fermi_level_at_the_conduction_band_Å3": {"r²SCAN": 9.3, "HSE06": 9.8, "PBEsol": 9.3}}, "saddle": {"charge": 1, "net_spin_μB": 0, "structure_in_r²SCAN": {"point_group_within_0.1_Å": "1", "in_words": "One H lies between the sites, with 2 O at 1.19 to 1.27 Å. The host's other largest moves are O by 0.49 Å and Zn by 0.39 Å.", "nearest_atoms_Å": ["H 0.00 0.00 0.00", "O -0.49 0.73 0.81", "O 0.39 -0.60 -1.04", "Zn -0.68 1.06 -1.44"]}, "Bader_charges_and_volumes_in_r²SCAN": "H +0.59 e and 1.2 Å³", "elastic_dipole_eV": {"r²SCAN": [2.9, 0.5, 11.2, -4.6, 2.8, 0.6], "HSE06": [2.5, -0.1, 10.8, -4.7, 3.2, 0.6], "PBEsol": [2.8, 0.5, 10.9, -4.3, 2.5, 0.5]}, "relaxation_volume_Å3": {"r²SCAN": 5.6, "HSE06": 5.8, "PBEsol": 5.5}, "relaxation_volume_with_the_Fermi_level_at_the_conduction_band_Å3": {"r²SCAN": 8.8, "HSE06": 9.5, "PBEsol": 8.9}}, "hop": {"largest_moves_between_its_ends": "H by (-0.5, 0.9, 0.4) Å", "barrier_eV": {"r²SCAN": 0.37, "HSE06": 0.38, "PBEsol": 0.27}, "migration_dipole_eV": {"r²SCAN": [-2.1, -1.3, 0.7, -4.6, 1.9, 0.6], "HSE06": [-2.1, -1.4, 1.2, -4.7, 2.1, 0.6], "PBEsol": [-1.8, -1.1, 0.8, -4.3, 1.6, 0.5]}, "migration_volume_Å3": {"r²SCAN": -0.5, "HSE06": -0.2, "PBEsol": -0.4}, "slopes_of_the_barrier": {"meV_per_%_of_biaxial_strain": {"(0 0 1)": {"r²SCAN": 42, "HSE06": 48, "PBEsol": 38}}, "meV_per_%_of_strain_under_uniaxial_stress": {"[1 0 0]": {"r²SCAN": 22, "HSE06": 25, "PBEsol": 20}}}, "classical_rates_with_an_assumed_prefactor_of_1e13_per_s": {"at_400_°C": {"log10_of_hops_per_s": {"r²SCAN": 10.2, "HSE06": 10.2, "PBEsol": 11.0}, "factor_at_1_GPa_of_pressure": {"r²SCAN": 1.1, "HSE06": 1.0, "PBEsol": 1.0}, "range_of_the_methods_in_decades": 0.8}}}, "agreement_of_the_methods": "Each of the defect's volumes and slopes has 3 methods. Of the 7 that aren't close to zero, they agree on every sign, and their range is a median 8% of the largest size.", "series_in_r²SCAN": {"hydrostatic_pressure": {"volume_change_%": [-1.5, 0.0, 1.5], "pressure_GPa": [2.74, 0.0, -2.53], "lowest_form": {"mean_distance_from_H_to_its_1_nearest_O_Å": [0.968, 0.968, 0.968]}, "saddle": {"mean_distance_from_H_to_its_2_nearest_O_Å": [1.228, 1.231, 1.233]}, "barrier_eV": [0.364, 0.374, 0.381]}, "biaxial_strain_on_(0 0 1)": {"strain_%": [-2.0, -1.0, 0.0, 1.0, 2.0], "stress_GPa": [-5.51, -2.65, 0.0, 2.46, 4.73], "volume_change_per_unit_strain": 0.77, "lowest_form": {"mean_distance_from_H_to_its_1_nearest_O_Å": [0.971, 0.969, 0.968, 0.967, 0.968]}, "saddle": {"mean_distance_from_H_to_its_2_nearest_O_Å": [1.224, 1.227, 1.231, 1.234, 1.237]}, "barrier_eV": [0.255, 0.324, 0.374, 0.409, 0.432]}, "uniaxial_stress_along_[1 0 0]": {"strain_%": [-1.0, 0.0, 1.0], "stress_GPa": [-1.65, 0.0, 1.64], "volume_change_per_unit_strain": 0.25, "lowest_form": {"mean_distance_from_H_to_its_1_nearest_O_Å": [0.969, 0.968, 0.967]}, "saddle": {"mean_distance_from_H_to_its_2_nearest_O_Å": [1.229, 1.231, 1.232]}, "barrier_eV": [0.352, 0.374, 0.395]}}, "run_times": ["r²SCAN relaxation and search for lower states of the perfect supercell, in the DFT code (168 atoms): 88 s on 16 vCPUs (AMD EPYC).", "r²SCAN relaxation and search for lower states, in the DFT code (169 atoms): 114 s on 16 vCPUs (AMD EPYC).", "r²SCAN relaxations and searches for lower states under strain of the perfect supercell, in the DFT code, 3 runs (168 atoms): 141 to 273 s each on 16 vCPUs (AMD EPYC).", "r²SCAN relaxations and searches for lower states under strain, in the DFT code (169 atoms): 570 s on 16 vCPUs (AMD EPYC).", "r²SCAN saddle search and search for lower states, in the DFT code (169 atoms): 415 s on 16 vCPUs (AMD EPYC).", "r²SCAN saddle searches and searches for lower states under strain, in the DFT code (169 atoms): 681 s on 16 vCPUs (AMD EPYC).", "HSE06 relaxation and search for lower states of the perfect supercell, in the DFT code (168 atoms): 39 s on one H100.", "HSE06 relaxation and search for lower states, in the DFT code (169 atoms): 38 s on one H100.", "HSE06 saddle search and search for lower states, in the DFT code (169 atoms): 55 s on one H200.", "PBEsol relaxation and search for lower states of the perfect supercell, in the DFT code (168 atoms): 95 s on 8 vCPUs (AMD EPYC).", "PBEsol relaxation and search for lower states, in the DFT code (169 atoms): 90 s on 8 vCPUs (AMD EPYC).", "PBEsol saddle search and search for lower states, in the DFT code (169 atoms): 175 s on 8 vCPUs (AMD EPYC)."]}